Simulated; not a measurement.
{"formula": "Zr3PtC", "space_group": "Imma", "property": "optical response and colour of a metal", "method": {"name": "r²SCAN", "program": "dft", "known_error": "In our tests on 21 metals, its reflectance near 633 nm missed the measured one by 4 percentage points in the median, but by 19 to 28 in copper, TiN and AuAl₂, and in an earlier test by 38 in VN."}, "notes": ["The spectrum is that of independent particles, without local fields or spin–orbit coupling. The free electrons' damping isn't calculated, but taken as 0.1 eV. The transitions between bands are smeared by 0.1 eV, and their lifetimes, which would smooth peaks and dips, are left out.", "A reflectance is a flat surface's at normal incidence, and the colour is that of its mirror reflection in daylight. They and ε are means over polarisations. The film is free-standing and has that mean ε, and the sunlight is AM1.5G. The sphere is far smaller than the wavelength, and a value for a range is a mean over photon energy. The dip is the lowest clear local minimum from 390 to 750 nm, and its place is only rough.", "The lowest plasmon is taken as the first energy at which ε₁ rises through zero with an ε₂ under 2, or under 5 if that zero is sharp. The strongest peak of energy loss can lie far higher. Over 8 eV ε₁ often grazes zero, so the plasmon can be many eV wide, and another zero could have counted. Its energy hasn't been tested against measurement."], "caution": "The crystal's structure or ground state is in some doubt; see the notes after the results.", "values": {"unscreened_plasma_energy_of_free_electrons_eV": 2.64, "least_unscreened_plasma_energy_over_polarisations_eV": 2.45, "polarisation_of_plasmon_and_onset": "along b", "lowest_plasmon_eV": 15.25, "interband_onset_eV": null, "reflectance_percent": {"450 nm": 41, "550 nm": 44, "633 nm": 48, "650 nm": 48}, "permittivity_at_633_nm": {"ε1": 3.3, "ε2": 16}, "dip_in_reflectance": {"wavelength_nm": 410, "reflectance_percent": 35}, "interband_ε2": {"0.5 eV": 32, "0.75 eV": 26, "1 eV": 24, "1.25 eV": 27, "1.5 eV": 24, "2 eV": 16, "3 eV": 9.6, "5 eV": 11}, "colour_CIELAB": {"L*": 73, "a*": 0, "b*": 4, "C*": 4}, "sunlight_absorbed_by_an_opaque_piece_percent": 51, "daylight_through_a_10_nm_film_percent": 30, "width_of_hyperbolic_range_eV": 0.0, "absorption_of_a_small_sphere_in_water_um2_per_um3": {"400 to 700 nm": 15, "700 to 1350 nm": 5.0}, "mean_interband_ε2_from_800_to_2500_nm": 26}, "structure": {"cell": {"a": 6.383, "b": 8.949, "c": 6.304}, "sites": [["Zr", "4e", 0, 0.25, 0.1004], ["Zr", "8g", 0.25, 0.5542, 0.25], ["Pt", "4e", 0, 0.25, 0.5196], ["C", "4a", 0, 0, 0]], "relaxed_in": "r²SCAN", "starting_structure": "a calculated one from the Open Quantum Materials Database"}, "ground_state": {"method": "r²SCAN", "program": "dft", "energy_above_hull_meV_per_atom": 17, "magnetic_order": "none"}, "notes_on_the_results": {"notes": ["The free electrons' plasma energy is 2.64 eV (2.5 along a, 2.9 along b and 2.6 along c). The plasmon is given for light polarised along b, where the crystal conducts best. That polarisation's ε₁ first rises through zero at 0.54 eV, but with an ε₂ of 25 that is too damped to count as a plasmon. The lowest zero that is sharp, or has little loss, is the plasmon at 15.25 eV.", "Up to 8 eV, the mean ε₂ of the transitions between bands has a local peak of 14 at 4.0 eV. For light polarised along b, the ε₂ of the transitions between bands is already over 1 at 0.3 eV, the lowest energy that is looked at, so no onset is given. A clear window, in which it stays under 1 just above the plasmon, is looked for only where the plasmon lies under 5 eV.", "At 633 nm, depending on the polarisation, it reflects 47% along a, 45% along b and 52% along c, a contrast of 7 points.", "Between 0.5 and 5 eV, a small sphere of it in water absorbs with its most prominent peak at 2.88 eV, where its cross-section for each volume is 21 μm² per μm³ and ε is 1.6 + 9.9i for the polarisation that absorbs most. By 5 eV that cross-section has risen further, to 41. The sphere's plasmon needs ε₁ near −3.5 and a small ε₂.", "From 0.37 eV to 0.59 eV, ε₁ is negative for one polarisation and positive for another, and that is the widest of several such stretches. But to count as hyperbolic it has to be larger in size than ε₂ in both, and no such range is 0.05 eV wide. Within that stretch it comes nearest at 0.47 eV, where ε is −5.0 + 51i along a, −6.3 + 28i along b and 8.8 + 42i along c.", "The remaining notes are on the crystal's structure and ground state.", "The crystal lies 17 meV per atom above another structure of this formula, one from Alexandria in space group Cmcm."]}, "run_times": {"this_property": ["r²SCAN single point with independent-particle optics (10 atoms, 7×7×7 k-mesh, 152 bands, k·p interpolation between the k-points): 2.8 min on 4 vCPUs (Intel Xeon)."]}}